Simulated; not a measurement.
{"formula": "PbCrO4", "space_group": "P2_1/c", "property": "a first look at the mean thermal expansion and, from orthorhombic up, each axis's", "method": {"name": "quasi-harmonic phonons in a learned potential, starting from the crystal as relaxed in r²SCAN", "program": "the learned potential PET-OMAD", "settings": {"potential": "PET-OMAD"}, "run_in": "PET-OMAD", "in_general": "The potential, not DFT, relaxes the crystal, whose phonons are calculated with it pulled and pushed. Grüneisen's relation gives the expansion, at the volume of 0 K. A potential's phonons can change erratically with strain. Which axis expands most is often wrong. The potential gives the forces and stresses. Our own scripts relax the crystal and take its compliance and force constants by finite differences, phonopy interpolates those, and the scripts sum over the modes."}, "structure": {"cell": {"a": 6.805, "b": 7.437, "c": 8.741, "beta": 127.18}, "sites": [["Pb", "4e", 0.1803, 0.1406, 0.2825], ["Cr", "4e", 0.3206, 0.6649, 0.2013], ["O", "4e", 0.1437, 0.6556, 0.6267], ["O", "4e", 0.1936, 0.509, 0.2486], ["O", "4e", 0.3472, 0.5995, 0.0333], ["O", "4e", 0.3983, 0.2113, 0.1125]], "relaxed_in": "r²SCAN", "starting_structure": "a measured one from the Crystallography Open Database"}, "values": {"mean_linear_thermal_expansion_at_300_K_by_a_learned_potential_in_10⁻⁶/K": null, "mean_linear_thermal_expansion_from_300_to_1000_K_by_a_learned_potential_in_10⁻⁶/K": null, "mean_Grüneisen_parameter_at_300_K_by_a_learned_potential": null, "thermal_pressure_coefficient_at_300_K_by_a_learned_potential_in_MPa/K": null, "Reuss_bulk_modulus_at_300_K_by_a_learned_potential_in_GPa": null, "heat_capacity_at_constant_pressure_at_300_K_by_a_learned_potential_in_J/(K·mol_of_atoms)": null, "thermal_expansion_along_a_at_300_K_by_a_learned_potential_in_10⁻⁶/K": null, "thermal_expansion_along_b_at_300_K_by_a_learned_potential_in_10⁻⁶/K": null, "thermal_expansion_along_c_at_300_K_by_a_learned_potential_in_10⁻⁶/K": null}, "notes_on_the_results": {"notes": ["Thermal expansion, quasi-harmonic to first order, in the learned potential PET-OMAD, which learned PBEsol. The potential itself relaxed the crystal, to 14.48 Å³ per atom, and every value here is for that structure, which DFT didn't relax. The expansion isn't settled, since some modes change so steeply with strain that the approximation fails by 300 K, as it does near a soft mode or in a very anharmonic crystal. Taken at face value it gives a mean linear coefficient of 23.1 × 10⁻⁶/K. The numbers that follow may be far off, and aren't counted as results. The phonons are on a dense mesh, with the crystal pulled and pushed a little. This tool gives the axes only where the symmetry is clearly orthorhombic or higher. It leaves out electrons, spins, defects, melting and other changes of phase, and any anharmonicity beyond the modes' shift with strain.", "At 300 K the mean linear coefficient is 23.1 × 10⁻⁶/K. The mean coefficient is 19.8 at 100 K, 22.3 at 200 K, 23.6 at 400 K, 23.8 at 500 K and 24.1 at 700 K. By 1000 K its mean length has changed by over 1.7%, beyond which this first-order theory isn't trusted. At face value, and if the crystal stays solid, it gives an average of 23.9 from 300 to 1000 K, which isn't counted as a result. The modes and the stiffness are kept as at 0 K, so a real crystal's coefficient usually rises further when hot.", "At 300 K the coefficient is the mean Grüneisen parameter, 1.32, times the heat capacity, 2.19 J/(K cm³), over three times the bulk modulus, 41.6 GPa by Reuss's bound, all at the volume that zero-point motion gives at 0 K. The first two multiply to the thermal pressure coefficient, by which the pressure rises at fixed volume: 2.89 MPa/K.", "The lowest third of the modes, at 75 cm⁻¹ on average and with 48% of their kinetic energy on Pb, have a Grüneisen parameter of 2.37, and add 17.8 × 10⁻⁶/K to the mean coefficient. For the middle third (246 cm⁻¹, 87% on O) those are 0.70 and 4.7, and for the highest (702 cm⁻¹, 77% on O) 0.20 and 0.7.", "Zero-point motion changes the static crystal's volume by +0.64%, and warming to 300 K by a further +1.72%. That takes the bulk modulus from the static crystal's 44.5 GPa to 33.8. The heat capacity at 300 K is 19.2 J/(K·mol of atoms) at constant volume, and 19.8 at constant pressure."]}, "run_times": {"this_calculation": ["The learned potential PET-OMAD, relaxation (24 atoms): 13 s on 4 vCPUs (Intel Xeon).", "The learned potential PET-OMAD, relaxation, and quasi-harmonic phonons in supercells (24-atom unit cell): 1.7 min on 4 vCPUs (Intel Xeon).", "Together these used 7.5 vCPU-minutes."]}}